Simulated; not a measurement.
{"formula": "SnGe2Si", "space_group": "I-42d", "property": "surface energy and band edges", "of": {"face": "(0 0 1)", "terminations": ["2 Ge, with SnSi at 1.45 Å beneath it as cut", "SnSi, with 2 Ge at 1.45 Å beneath it as cut"]}, "method": {"name": "r²SCAN on a slab, with HSE06 for the band edges that are marked so", "program": "dft", "known_error": "In our tests on ten faces, ionisation energies were on average 0.4 eV off in HSE06 and 0.8 in r²SCAN, and up to 1.1 and 1.7 too low (MgO), and seven faces' affinities 0.3 and 0.4 eV off on average, and up to 0.9 and 1.2; the surface energy is untested."}, "notes": ["The band edges are the crystal's own, and leave out the face's states in the gap, which either side may hold.", "The cut breaks 5.9 Ge–Si (2.41 Å) and 5.9 Sn–Ge (2.64 Å) bonds per nm², for the two new faces together.", "The slab's two sides differ, so its energy and stress are their means, and any pair of numbers is in the order of the terminations.", "The slab is bare and stoichiometric. A learned potential (PET-OMat) chose its cut and starting positions, from which r²SCAN relaxed it, with its middle held. A reconstruction may have been missed.", "The values leave out spin–orbit coupling."], "caution": "Some of these results are doubtful; see the notes after them.", "structure": {"cell": {"a": 5.837, "c": 11.575}, "sites": [["Sn", "4a", 0, 0, 0], ["Ge", "8d", 0.2837, 0.25, 0.125], ["Si", "4b", 0, 0, 0.5]], "relaxed_in": "r²SCAN", "starting_structure": "a calculated one from the Alexandria database", "slab": {"atoms": 32, "thickness_A": 23.1, "surface_cell": {"a": 5.84, "b": 5.84, "gamma": 90.0}}}, "values": {"mean_surface_energy_J_per_m2": 1.0, "ionisation_energy_eV": [4.66, 4.5], "electron_affinity_eV": [3.98, 3.82], "ionisation_energy_hse06_eV": [4.72, 4.62], "electron_affinity_hse06_eV": [3.75, 3.65], "empty_surface_states_below_conduction_bottom_eV": 0.77, "mean_tensile_surface_stress_averaged_over_directions_N_per_m": 0.9, "outer_atoms_move_out_from_slab_middle_A": [{"Ge": {"least": -0.64, "greatest": 0.18}}, {"Sn": 0.33, "Si": -0.7}]}, "ground_state": {"method": "r²SCAN", "program": "dft", "energy_above_hull_meV_per_atom": 38, "magnetic_order": "none"}, "notes_on_the_results": {"notes": ["Relaxing forms new Ge–Ge bonds of 2.49 Å.", "It moves Si atoms by up to 1.2 Å, so the values are of a face that has rearranged, and may no longer end as it was cut.", "The slab has a gap of at most 0.2 eV, because its faces have states of their own or charge passes between them. Moments or a larger reconstruction could widen the gap and lower the energy.", "Another cut of this face gives 1.07 J/m².", "The remaining notes are on the crystal's structure and ground state.", "At its size, the gap in r²SCAN is typically 20 to 40% too narrow, by our tests, and can be under half the real one."]}, "run_times": {"this_property": ["The learned potential PET-OMat, first guess at the structure, which DFT may not use (8 atoms): 7 s on 4 vCPUs (AMD EPYC).", "The learned potential PET-OMat, screening and relaxations of candidate slabs, 3 runs (at most 128 atoms): from 51 s (1 face) to 6.2 min (13 faces) on 16 vCPUs, summing to 8.0 min.", "r²SCAN single point, 13 runs (cell with vacuum): from 18 s (48 atoms, 6 k-points) to 2.0 min (32 atoms, 100 k-points) on 16 vCPUs (AMD EPYC), summing to 10 min.", "r²SCAN single point, 6 runs: from 17 s (8 atoms, 140 k-points) to 1.7 min (8 atoms, 1,040 k-points) on 4 vCPUs (AMD EPYC), summing to 4.7 min.", "r²SCAN single point, 6 runs: from 7 s (8 atoms, 150 k-points) to 4.4 min (24 atoms, 64 k-points, cell with vacuum) on 4 vCPUs, summing to 8.7 min.", "r²SCAN single point (24 atoms, 25 k-points, cell with vacuum): 17 s on 16 vCPUs (AMD EPYC).", "r²SCAN relaxation in a fixed cell (24 atoms, 16 k-points, cell with vacuum, 6 steps): 4 s on one H100 GPU.", "r²SCAN relaxation in a fixed cell, 2 runs (cell with vacuum): 2.1 min (24 atoms, 16 k-points, 4 steps) and 2.9 min (48 atoms, 8 k-points, 6 steps) on 4 vCPUs (Intel Xeon 6975P-C).", "r²SCAN relaxation in a fixed cell (24 atoms, 36 k-points, cell with vacuum, 4 steps): 65 s on 16 vCPUs (AMD EPYC).", "r²SCAN relaxation in a fixed cell, 7 runs (cell with vacuum): from 32 s (24 atoms, 16 k-points, 7 steps) to 97 s (40 atoms, 36 k-points, 6 steps) on 16 vCPUs (AMD EPYC), summing to 6.7 min.", "r²SCAN single point with band energies, 4 runs (cell with vacuum): from 54 s (32 atoms, 20 k-points, bands at 29 k-points) to 2.2 min (64 atoms, 15 k-points, bands at 18 k-points) on 16 vCPUs (AMD EPYC), summing to 6.1 min.", "r²SCAN single point with band energies, 2 runs (8 atoms, bands at 1 k-point): 7 s (75 k-points) and 8 s (5×5×5 k-mesh) on 4 vCPUs (AMD EPYC).", "HSE06 single point with band energies (8 atoms, 75 k-points, bands at 5 k-points): 19 s on 16 vCPUs (AMD EPYC).", "HSE06 single point, 5 runs (cell with vacuum): from 38 s (24 atoms, 9 k-points) to 2.8 min (48 atoms, 6 k-points) on 16 vCPUs (AMD EPYC), summing to 8.1 min.", "Together these used 12 vCPU-hours and 4 s of an H100.", "These runs were for 5 cuts of its faces together."]}}